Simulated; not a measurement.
{"formula": "GaAsO3", "space_group": "Cm", "property": "band gap under pressure", "method": {"name": "r²SCAN, from cells of slightly less and more volume with the shape and atoms relaxed, at 0 K", "program": "dft", "known_error": "In our tests of r²SCAN on nine mostly stiff crystals without moments, the gap's dE/d ln V was on average 1.0 eV from the measured one and its dE/dP 7 meV per GPa, though a soft crystal's error per GPa can be many times that."}, "notes": ["The remaining notes are on the crystal's structure and ground state.", "The gap in r²SCAN is typically 20 to 30% too narrow, by our tests."], "caution": "Some of these results are doubtful; see the notes after them.", "values": {"gap_slope_with_pressure_meV_per_GPa": null, "gap_slope_with_log_volume_eV": null, "least_direct_gap_slope_with_log_volume_eV": null, "hydrostatic_bulk_modulus_GPa": null}, "structure": {"cell": {"a": 5.861, "b": 5.495, "c": 3.886, "beta": 94.33}, "sites": [["Ga", "2a", 0, 0, 0], ["As", "2a", 0.3795, 0, 0.6306], ["O", "2a", 0.0774, 0, 0.4819], ["O", "4b", 0.3059, 0.2284, 0.9389]], "relaxed_in": "r²SCAN", "starting_structure": "a calculated one from the Alexandria database"}, "ground_state": {"method": "r²SCAN", "program": "dft", "energy_above_hull_meV_per_atom": 86, "band_gap_eV": 3.41, "magnetic_order": "none"}, "notes_on_the_results": {"notes": ["Under pressure the cell has a strain that costs next to nothing, so no slope is given.", "In this method a strain lowers the structure's energy, so it is mechanically unstable, and these results are for it with its symmetry kept.", "The remaining notes are on the crystal's structure and ground state.", "The crystal's relaxation moved far from the starting structure."]}, "run_times": {"this_property": ["r²SCAN relaxation in a fixed cell, 5 runs (5 atoms, 600 k-points): from 7 s (1 step) to 14 s (5 steps) on 16 vCPUs (AMD EPYC), summing to 53 s."]}}